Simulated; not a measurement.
{"formula": "Cu2MnAlSe4", "space_group": "I-4", "property": "lattice thermal conductivity", "of": {"temperature_K": 600}, "method": {"name": "the phonons' Boltzmann equation with three-phonon, four-phonon and isotope scattering but none by electrons or spins, and wave-like tunnelling between branches, on forces from r²SCAN", "program": "The DFT code, phono3py 4.13 and FourPhonon 1.3, with our own scripts for the force constants", "known_error": "In our tests near 300 K, some in PBEsol, crystals that were too anharmonic for this method or had imaginary modes came out at 0.3 to 4 times the measured value."}, "notes": ["The crystal is taken as perfectly ordered, and any mixing of its elements on one kind of site, as in a solid solution, would usually lower the conductivity, and greatly if their masses differ widely.", "An element's sites are numbered in the order in which the structure lists them.", "The supercells' electrons are smeared by 0.2 eV, which weakens any anomaly that comes from the Fermi surface.", "Wavevectors q are in the reciprocal axes of the conventional cell.", "The remaining notes are on the crystal's structure and ground state.", "Without a U, r²SCAN can turn an insulating sulfide or selenide with moments into a metal, as r²SCAN did GaV₄S₈ in our tests, though most such metals had no gap in HSE06 either.", "r²SCAN can give a metal moments that are too large, or that the real one lacks, and can choose the wrong order."], "caution": "Some of these results are doubtful; see the notes after them.", "structure": {"cell": {"a": 5.587, "c": 11.284}, "sites": [["Cu", "2a", 0, 0, 0], ["Cu", "2c", 0, 0.5, 0.25], ["Mn", "2b", 0, 0, 0.5], ["Al", "2d", 0, 0.5, 0.75], ["Se", "8g", 0.2437, 0.2426, 0.1282]], "relaxed_in": "r²SCAN", "starting_structure": "a calculated one, made by putting other elements into a structure from the Materials Project or the Crystallography Open Database and relaxing it with the learned potential PET-OMat"}, "values": {"conductivity_W_per_m_K": null}, "ground_state": {"method": "r²SCAN", "program": "dft", "energy_above_hull_meV_per_atom": 8, "magnetic_order": "ferromagnetic"}, "notes_on_the_results": {"notes": ["The conductivity isn't settled, since in displacements as large as thermal motion's at 600 K the cubic forces are 32.4% of the harmonic ones, and we trust force constants of the lattice at rest only up to 30%. Its phonons' widths are on average 4.4% of their frequencies. The fitted force constants give no imaginary phonon.", "The solution itself came to 2.99 W/(m K), as a mean over directions. That and the figures below may be far off, and count as no values. In our tests, crystals that were too anharmonic mostly came out at 0.4 to 0.9 times their measured conductivities, but CuI at 4 times. The force constants were fitted to the forces in 178 randomly displaced supercells, without the long-range forces of Born charges, which need a gap.", "By direction, the solution came to 2.90 W/(m K) in the plane of a and b, and 3.17 along c.", "The forces are those of the ferromagnetic state that was calculated, at 0 K. Heat that the spins carry is left out, and so is their scattering of phonons. That scattering would lower the lattice's part, above all where the spins are disordered. In r²SCAN the crystal has no gap, or one of under 0.1 eV. Heat that electrons carry, which is most of a good metal's, is left out, and so is their scattering of phonons. In our test, InAs, InSb and black phosphorus, whose calculated gaps are under 0.1 eV, came within 13% of their measured conductivities. Cu, TiC and θ-TaN came within 15% of the lattice's part in published calculations that have that scattering, but W was 4 times as high. Al was about 2 to 3.5 times as high as published even without it. TiN, HfN, TaC and NbC, which were checked for their high values, were 4 to 9 times as high as published lattice parts.", "The heat capacity is 1.85 MJ/(m³ K). In displacements as large as classical thermal motion's, the cubic forces are 32% of the harmonic ones. The strongest bonds set that figure, which says little of a loosely held atom. Over all the modes, most of which carry little heat, the phonons' widths are on average 4.4% of their frequencies, and would be 1.6% without four-phonon scattering. Four-phonon collisions make 28% of the scattering of those that carry the heat.", "Half of the heat is carried by phonons below 34 cm⁻¹, and nine tenths below 80, in a spectrum that reaches 344 and whose widest gap runs from 239 to 336. Half is carried by free paths of over 58 nm, in modes that hold 0.58% of the heat capacity. Half is carried by phonons that are faster than 2.1 km/s, and half by those that live longer than 20 ps. These medians follow whichever modes still carry the heat, so more scattering can raise them.", "By frequency, in steps of 20 cm⁻¹ from zero, the shares of the heat are 22, 40, 22, 6, 4 and 2%, with 4% above 120. By branch, counted from the lowest at each wavevector, the first 6 carry 32, 29, 23, 1, 3 and 2%, and the other 18 together 10%.", "These are the 8 modes with the largest shares of the heat on this mesh of 1,210 wavevectors, each with its number of equivalent wavevectors, its frequency, speed and lifetime, and their joint share: branch 3 at q = (1/11, 0, 0), ×4, 22 cm⁻¹, 4.0 km/s, 67 ps, 5.2%; branch 3 at q = (0, 0, 1/5), ×2, 25 cm⁻¹, 4.1 km/s, 76 ps, 3.6%; branch 3 at q = (1/11, 0, 1/5), ×8, 36 cm⁻¹, 4.3 km/s, 22 ps, 3.5%; branch 1 at q = (1/11, 0, 0), ×4, 13 cm⁻¹, 2.3 km/s, 130 ps, 3.5%; branch 2 at q = (1/11, 0, 1/5), ×8, 19 cm⁻¹, 2.3 km/s, 71 ps, 3.4%; branch 2 at q = (1/11, 0, 0), ×4, 13 cm⁻¹, 2.4 km/s, 110 ps, 3.1%; branch 3 at q = (1/11, 1/11, 1/5), ×8, 44 cm⁻¹, 4.3 km/s, 17 ps, 2.4%; branch 1 at q = (1/11, 0, 1/5), ×8, 13 cm⁻¹, 1.7 km/s, 91 ps, 2.2%. The modes nearest Γ also stand for the longer waves that the mesh misses, so their shares, and those of the lowest frequencies, depend on the mesh. The four-phonon rates are sampled at random, so the lifetime and share of a mode that is scattered mostly that way can be far off.", "It would be 44% higher without four-phonon scattering, the same with one isotope of each element, and 1% lower by relaxation times, which treat every collision as resisting the flow. Tunnelling between modes gives 5% of it, or 0.15 W/(m K), which is left out of the shares of the heat above. Our own correction for the longest sound waves, which phono3py's mesh samples poorly, gives 14% of the conductivity. In grains of 100 nm, whose walls scatter every phonon, it is 1.86 W/(m K), or 62% as much. That includes 0.15 W/(m K) of tunnelling, which was calculated again with the walls' scattering added to the modes' widths. Of the heat in those grains, tunnelling aside, half is carried below 43 cm⁻¹ and nine tenths below 100, and the lowest three branches carry 75%. With tunnelling, the conductivity within such a grain is 1.83 W/(m K) along a, 1.83 along b and 1.92 along c. Tunnelling isn't calculated again for the mean values without four-phonon scattering and with one isotope of each element, but is held at 0.15 W/(m K).", "By the fitted force constants, the lowest optical mode at Γ is 68 cm⁻¹, moving the atoms mostly perpendicular to c, with 47% of its kinetic energy on Cu (30% on Cu2 and 17% on Cu1) and 43% on Se; and the lowest mode of the waves that double the cell, at q = (1/2, 0, 1/2), is 50 cm⁻¹, with 52% of its kinetic energy on Se and 42% on Cu (23% on Cu1 and 19% on Cu2). A mode can be low because its atoms are heavy, so these shares needn't show which atom is held most loosely.", "At 600 K its phonons are strongly damped. Heat then also shifts their frequencies, which is left out, and can change the value by a third or more.", "A separate calculation of its harmonic spectrum, by frozen waves, found no imaginary mode at its own wavevectors.", "The remaining notes are on the crystal's structure and ground state.", "The Mn ions lie on a symmetry axis and, by a rough count from the net moment, may have their d level partly filled. Uniform strains that split it led to no clearly lower state, but no run started from a Jahn–Teller distortion that alternates from ion to ion. So r²SCAN could have missed a gap that needs such a distortion, or an order of the orbitals or charges."]}, "run_times": {"this_property": ["Drawing of randomly displaced supercells: 2 s on 4 vCPUs (AMD EPYC).", "r²SCAN single point, 182 runs (spin-polarised): from 24 s (24 atoms, 32 k-points) to 91 s (40 atoms, 60 k-points) on 16 vCPUs (AMD EPYC), summing to 2.6 h.", "phono3py and FourPhonon, phonon Boltzmann transport with three-phonon scattering and randomly sampled four-phonon processes, after a fit of force constants to given forces (8 atoms, 1,210 three-phonon q-points): 2.4 min on 16 vCPUs (AMD EPYC).", "Together these used 42 vCPU-hours."]}}